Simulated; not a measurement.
{"material": "amorphous SiO₂/largely crystalline HfO₂ with an oxide layer of 50% Nb and 50% Tl", "family": "dipole layers between amorphous silica and largely crystalline hafnia", "design": {"dopant": "Nb", "codopant": "Tl", "share": 50}, "added_cations_1e14_per_cm2": {"Nb": 3.63, "Tl": 3.63}, "method": "Learned potentials made this structure. NEP89 quenched the two films, and PET-MAD relaxed them, and then, with every mass set to 25 u, melted the middle of the stack at 5000 K, held it at 3200 K for 4.5 ps, cooled it to 1400 K in 9 ps and then to 100 K, and relaxed it. r²SCAN at 500 eV (PAW, Γ point, dipole correction) then relaxed it for up to 12 steps, towards 0.12 eV/Å. Atoms tagged 0 stayed where the potentials put them, and those tagged 2 moved as one body. The undoped stacks' and crystalline oxides' values were calculated beforehand in the DFT code, with the same PAW files. A threshold shift is the vacuum step of a blank, which is the same stack with a layer of HfO₂, less this stack's.", "check_against_measurements": "This method missed its check: for six elements, differences between mean shifts were 0.32 V off, where 0.25 was allowed and predicting no change gives 0.44. That supports a large change's direction, and not its size. The other quantities are unchecked. No measured shift was compared for Nb. No measured shift was compared for Tl.", "limits": "There is no silicon channel, gate metal or fixed charge, and the layer was put at the interface by hand. The potentials have no explicit long-range electrostatics. PET-MAD's energies favour large dipoles more than r²SCAN's do, so it probably exaggerates differences between layers. The slab's free faces can set its gap. The melt's height is fixed by an assumed volume for each oxide, which the added thickness mostly repeats.", "note": "This is one small glass. Its step scatters from glass to glass by 0.6 to 1.2 V, depending on the layer, so only the mean of many is a prediction. A state's shares are as the DFT code divides it among the atoms, and another division would give other shares.", "zero_of_the_shifts": "The blank only adds HfO₂ to HfO₂, which should shift nothing, yet its vacuum step lies 0.26 ± 0.05 V from that of the stack with no layer, for an unknown cause. So the zero of these shifts is unsure by about that much, and those from the blank were mostly more negative than the measured ones.", "threshold_shift_of_all_cells_V": {"mean": -0.577, "standard_error": 0.077, "cells": 125, "mean_from_the_stack_with_no_layer": -0.313}, "r2SCAN": {"vacuum_step_hafnia_less_silica_eV": -0.941, "slab_gap_eV": 3.63, "highest_filled_state_shares": {"Si": 0.0, "O": 0.57, "Hf": 0.03, "Nb": 0.01, "Tl": 0.38}, "lowest_empty_state_shares": {"Si": 0.0, "O": 0.33, "Hf": 0.03, "Nb": 0.33, "Tl": 0.3}, "threshold_shift_V": -0.838, "largest_force_left_eV_per_angstrom": 0.103, "dopants": {"Nb": {"effective_coordination_number": 4.11, "oxygen_bond_angstrom": 1.87, "share_of_its_oxygens_on_Si": 0.13, "share_of_its_oxygens_on_Hf": 0.47}, "Tl": {"effective_coordination_number": 3.52, "oxygen_bond_angstrom": 2.687, "share_of_its_oxygens_on_Si": 0.21, "share_of_its_oxygens_on_Hf": 0.5}}, "Si_O_Si_bridges": 47, "oxygens_on_one_Si": 2, "O_O_bonds": 0}, "structure_from_the_learned_potentials": {"cell_angstrom": [10.5, 10.5, 30.0], "elements": "Si O O Si O O O O O O O O O O Si O O O O Si O Si O Si O O O Si O O Si O Si Si O O O O O Si O O Si Si Si Si Si O O O O O O Si Si O O O Si Si Si Si O O O O O O Si Si O O O O O Hf O O Hf Hf O O O Hf Hf O Hf O Hf O O Hf O O O O O O O O O O Hf Hf O Hf O Hf Hf Hf O O Hf O O O O O O O O Hf O O O O O O Hf O O Hf O Hf Hf O Hf O Hf Hf Hf O O O Nb O Nb Tl O O O O Nb O O O Nb O Tl O O Tl O Tl", "tags": "01100000110010110111111101010010011001101110101111100110110000110000011012222112121222122211122222122121112111112111221112112121122211112221212211111111111111111111", "positions_angstrom": [[5.218, 5.362, 8.191], [1.694, 6.389, 11.684], [8.063, 3.914, 9.547], [4.324, 3.213, 6.302], [1.137, 1.319, 6.118], [6.629, 0.207, 6.32], [0.399, 10.289, 8.272], [4.559, 6.758, 7.632], [2.367, 4.492, 9.923], [2.14, 6.54, 16.341], [2.836, 3.386, 5.66], [2.194, 7.564, 6.848], [0.988, 8.176, 9.972], [7.838, 1.337, 8.437], [1.506, 3.17, 9.517], [9.869, 5.988, 10.276], [4.456, 1.588, 6.431], [9.132, 9.23, 10.061], [5.439, 6.721, 12.03], [8.976, 1.285, 12.216], [5.336, 5.321, 9.821], [4.54, 9.688, 9.604], [4.002, 10.461, 10.925], [6.336, 2.487, 12.108], [0.028, 6.51, 5.699], [8.794, 10.201, 12.498], [10.154, 7.907, 7.853], [0.421, 7.052, 10.984], [5.563, 3.87, 5.426], [4.366, 4.037, 7.724], [1.33, 2.309, 12.204], [4.326, 9.26, 6.479], [7.028, 4.199, 6.128], [9.45, 4.75, 9.277], [10.124, 7.875, 12.126], [3.38, 8.829, 8.844], [7.637, 2.713, 6.336], [5.651, 8.6, 10.111], [2.421, 1.841, 13.242], [1.472, 2.885, 6.396], [3.772, 4.799, 12.046], [7.638, 7.905, 11.733], [6.064, 8.148, 11.613], [0.607, 7.782, 6.53], [2.289, 4.917, 11.49], [0.201, 0.11, 6.65], [8.921, 8.846, 11.645], [6.165, 4.108, 12.161], [10.406, 1.756, 12.755], [7.746, 2.128, 12.86], [5.698, 9.38, 12.591], [1.792, 2.91, 7.988], [9.182, 0.542, 6.339], [5.213, 5.229, 11.449], [7.85, 2.287, 9.723], [9.522, 5.233, 7.749], [6.448, 2.123, 10.524], [1.698, 1.98, 10.623], [10.381, 8.952, 9.085], [7.81, 1.194, 6.836], [5.103, 0.162, 6.872], [3.623, 8.076, 7.418], [10.462, 3.558, 9.571], [8.988, 1.599, 10.64], [5.194, 0.178, 8.48], [0.514, 9.245, 5.815], [6.644, 5.122, 7.423], [0.252, 3.848, 5.923], [9.777, 5.136, 6.162], [4.535, 0.039, 12.477], [1.199, 3.934, 12.158], [8.309, 4.967, 5.44], [0.186, 1.92, 20.621], [5.484, 8.514, 22.75], [5.485, 5.795, 22.565], [1.988, 7.049, 24.147], [1.986, 5.796, 22.565], [1.377, 4.544, 14.624], [9.064, 5.823, 20.5], [5.482, 1.794, 24.138], [7.215, 5.028, 20.93], [3.732, 0.501, 24.503], [3.663, 9.943, 20.848], [7.233, 9.632, 23.035], [0.234, 4.387, 23.053], [1.982, 3.269, 22.756], [3.977, 8.574, 19.35], [7.231, 2.941, 24.573], [8.981, 1.794, 24.141], [8.984, 3.272, 22.76], [7.253, 1.887, 20.283], [3.541, 3.536, 18.879], [7.272, 9.834, 20.906], [7.233, 8.196, 24.569], [1.978, 0.545, 22.552], [8.988, 5.8, 22.571], [8.981, 0.547, 22.552], [1.986, 8.516, 22.749], [0.266, 7.105, 20.77], [0.232, 2.94, 24.574], [5.482, 0.543, 22.551], [5.178, 4.721, 18.695], [3.734, 4.384, 23.045], [1.97, 0.778, 20.235], [1.904, 4.819, 18.856], [5.389, 5.729, 20.393], [3.736, 8.197, 24.568], [2.003, 6.066, 20.474], [2.022, 8.41, 16.956], [0.237, 3.42, 19.17], [2.022, 7.581, 19.007], [3.654, 4.539, 20.836], [5.485, 7.048, 24.148], [3.958, 8.49, 17.324], [5.802, 7.455, 19.361], [1.902, 2.237, 18.81], [7.231, 0.499, 24.508], [3.737, 5.752, 24.52], [5.538, 10.059, 18.926], [9.435, 1.963, 18.359], [4.018, 1.906, 20.034], [3.735, 9.632, 23.031], [0.293, 4.601, 20.926], [8.508, 3.077, 15.655], [7.235, 5.753, 24.525], [3.522, 1.022, 16.103], [8.985, 8.518, 22.757], [8.66, 7.484, 19.491], [8.966, 0.874, 20.358], [5.484, 3.268, 22.754], [0.242, 5.753, 24.528], [1.981, 1.794, 24.14], [9.042, 7.884, 14.76], [5.624, 0.828, 20.495], [7.251, 8.855, 19.035], [9.165, 4.699, 18.919], [0.236, 9.634, 23.033], [0.229, 0.499, 24.508], [8.987, 7.051, 24.154], [0.107, 8.584, 19.424], [7.234, 4.386, 23.05], [0.264, 9.928, 20.906], [3.732, 2.942, 24.569], [0.239, 8.197, 24.567], [2.314, 0.687, 14.871], [7.445, 8.552, 17.026], [9.688, 2.007, 16.439], [9.576, 5.071, 13.676], [0.821, 1.756, 15.513], [9.042, 0.256, 15.875], [3.374, 3.83, 16.809], [1.76, 9.948, 18.729], [9.092, 8.885, 16.179], [3.777, 7.069, 20.715], [9.024, 9.95, 18.909], [5.203, 1.522, 12.736], [1.768, 4.671, 16.322], [3.543, 10.13, 13.656], [4.927, 6.161, 16.347], [1.47, 9.555, 15.439], [0.227, 3.803, 17.059], [8.086, 5.259, 16.906], [10.447, 8.158, 17.356], [5.686, 10.437, 15.778]]}, "structure_after_r2SCAN": {"cell_angstrom": [10.5, 10.5, 30.0], "elements": "Si O O Si O O O O O O O O O O Si O O O O Si O Si O Si O O O Si O O Si O Si Si O O O O O Si O O Si Si Si Si Si O O O O O O Si Si O O O Si Si Si Si O O O O O O Si Si O O O O O Hf O O Hf Hf O O O Hf Hf O Hf O Hf O O Hf O O O O O O O O O O Hf Hf O Hf O Hf Hf Hf O O Hf O O O O O O O O Hf O O O O O O Hf O O Hf O Hf Hf O Hf O Hf Hf Hf O O O Nb O Nb Tl O O O O Nb O O O Nb O Tl O O Tl O Tl", "tags": "01100000110010110111111101010010011001101110101111100110110000110000011012222112121222122211122222122121112111112111221112112121122211112221212211111111111111111111", "positions_angstrom": [[5.218, 5.362, 8.191], [1.674, 6.42, 11.727], [8.048, 3.917, 9.546], [4.324, 3.213, 6.302], [1.137, 1.319, 6.118], [6.629, 0.207, 6.32], [0.399, 10.289, 8.272], [4.559, 6.758, 7.632], [2.292, 4.537, 9.949], [2.687, 6.808, 16.542], [2.836, 3.386, 5.66], [2.194, 7.564, 6.848], [0.979, 8.176, 9.98], [7.838, 1.337, 8.437], [1.488, 3.19, 9.519], [9.869, 5.986, 10.281], [4.456, 1.588, 6.431], [9.136, 9.243, 10.059], [5.468, 6.719, 12.018], [8.99, 1.328, 12.238], [5.337, 5.329, 9.81], [4.536, 9.694, 9.612], [3.984, 10.449, 10.94], [6.335, 2.48, 12.105], [0.028, 6.51, 5.699], [8.819, 10.238, 12.5], [10.154, 7.907, 7.853], [0.4, 7.06, 10.996], [5.563, 3.87, 5.426], [4.366, 4.037, 7.724], [1.332, 2.362, 12.263], [4.326, 9.26, 6.479], [7.028, 4.199, 6.128], [9.435, 4.752, 9.279], [10.114, 7.898, 12.137], [3.38, 8.829, 8.844], [7.637, 2.713, 6.336], [5.654, 8.614, 10.116], [2.448, 1.911, 13.27], [1.472, 2.885, 6.396], [3.774, 4.825, 12.01], [7.638, 7.955, 11.753], [6.06, 8.164, 11.622], [0.607, 7.782, 6.53], [2.276, 4.947, 11.521], [0.201, 0.11, 6.65], [8.924, 8.884, 11.648], [6.158, 4.098, 12.13], [10.415, 1.791, 12.804], [7.739, 2.14, 12.879], [5.665, 9.371, 12.612], [1.792, 2.91, 7.988], [9.182, 0.542, 6.339], [5.224, 5.235, 11.438], [7.859, 2.286, 9.728], [9.522, 5.233, 7.749], [6.464, 2.091, 10.529], [1.692, 2.053, 10.676], [10.381, 8.952, 9.085], [7.81, 1.194, 6.836], [5.103, 0.162, 6.872], [3.623, 8.076, 7.418], [10.439, 3.548, 9.547], [9.007, 1.634, 10.659], [5.194, 0.178, 8.48], [0.514, 9.245, 5.815], [6.644, 5.122, 7.423], [0.252, 3.848, 5.923], [9.777, 5.136, 6.162], [4.516, 0.04, 12.501], [1.212, 3.999, 12.293], [8.309, 4.967, 5.44], [0.733, 2.581, 21.069], [6.06, 9.198, 23.229], [6.061, 6.479, 23.045], [2.563, 7.733, 24.626], [2.562, 6.48, 23.045], [2.384, 4.607, 14.873], [9.645, 6.446, 20.954], [6.058, 2.478, 24.618], [7.787, 5.714, 21.386], [4.308, 1.185, 24.983], [4.301, 10.604, 21.37], [7.809, 10.315, 23.515], [0.81, 5.07, 23.532], [2.557, 3.953, 23.236], [4.384, 9.299, 19.749], [7.807, 3.625, 25.052], [9.557, 2.478, 24.621], [9.56, 3.956, 23.24], [7.819, 2.495, 20.71], [4.161, 4.149, 19.423], [7.826, 10.467, 21.368], [7.809, 8.879, 25.048], [2.553, 1.229, 23.031], [9.564, 6.484, 23.051], [9.557, 1.231, 23.032], [2.562, 9.2, 23.228], [0.852, 7.757, 21.238], [0.808, 3.624, 25.054], [6.058, 1.227, 23.031], [5.764, 5.38, 19.213], [4.31, 5.068, 23.525], [2.57, 1.439, 20.818], [2.523, 5.373, 19.318], [5.948, 6.448, 20.874], [4.311, 8.881, 25.047], [2.552, 6.668, 20.914], [2.498, 8.59, 17.268], [0.851, 4.016, 19.578], [2.495, 8.069, 19.315], [4.234, 5.237, 21.339], [6.061, 7.731, 24.627], [4.373, 9.05, 17.691], [6.32, 8.106, 19.78], [2.528, 2.807, 19.322], [7.807, 1.183, 24.988], [4.313, 6.436, 25.0], [6.051, 10.684, 19.358], [10.026, 2.576, 18.76], [4.604, 2.574, 20.638], [4.311, 10.316, 23.511], [0.882, 5.233, 21.38], [9.128, 3.672, 16.014], [7.811, 6.436, 25.005], [4.007, 1.458, 15.904], [9.561, 9.202, 23.237], [9.2, 8.124, 20.018], [9.54, 1.498, 20.807], [6.06, 3.952, 23.233], [0.818, 6.437, 25.008], [2.557, 2.478, 24.619], [9.595, 8.448, 15.223], [6.195, 1.424, 20.964], [7.782, 9.47, 19.498], [9.844, 5.371, 19.317], [0.812, 10.318, 23.513], [0.805, 1.183, 24.988], [9.563, 7.735, 24.633], [0.692, 9.223, 19.899], [7.81, 5.07, 23.53], [0.799, 10.588, 21.391], [4.308, 3.625, 25.048], [0.815, 8.881, 25.047], [2.604, 0.936, 14.996], [8.004, 9.075, 17.505], [10.224, 2.533, 16.826], [10.423, 5.53, 14.265], [1.249, 2.109, 15.787], [9.442, 0.821, 16.356], [4.12, 4.203, 17.348], [2.503, 10.484, 19.447], [9.632, 9.447, 16.643], [4.264, 7.781, 21.104], [9.597, 10.562, 19.364], [5.2, 1.52, 12.722], [2.559, 4.894, 16.585], [3.528, 10.186, 13.699], [5.63, 6.809, 16.989], [1.869, 9.901, 15.895], [0.959, 4.231, 17.389], [8.631, 5.761, 17.376], [10.982, 8.733, 17.841], [6.035, 10.651, 15.975]]}, "run_times": ["melt and quench of 2 cells with the learned potential PET-MAD, 64 runs (164 atoms): 2,164 to 11,485 s each on 4 vCPUs (AMD EPYC, Intel Xeon).", "r²SCAN relaxation, 126 runs (164 atoms): 118 to 1,470 s each on 16 vCPUs (AMD EPYC, Intel Xeon).", "HSE06 single point, 4 runs (164 atoms): 446 to 1,003 s each on 16 vCPUs (AMD EPYC, Intel Xeon)."]}